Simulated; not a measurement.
{"material": "Ba₀.₅Ca₀.₅SnO₃/Y₀.₅Bi₀.₅ScO₃ on GdScO₃(001)", "family": "junctions of perovskite oxides", "design": {"substrate": "GdScO3", "face": "001", "first": "Ba0.5Ca0.5SnO3", "second": "Y0.5Bi0.5ScO3"}, "junction": "Ba₀.₅Ca₀.₅SnO₃/Y₀.₅Bi₀.₅ScO₃ on GdScO₃(001)", "structure": "perovskite", "substrate": "GdScO₃", "face": "(001)", "method": {"program": "dft", "version": "0.2.0 for most permittivities and relaxations of superlattices", "settings": "PAW at 520 eV. Each layer is relaxed in r²SCAN as a strained bulk crystal. Its band edges are those of a dielectric-dependent hybrid, which is PBE0 with its share of exact exchange set once to the inverse of the layer's electronic permittivity in r²SCAN. r²SCAN adds the shifts from a finer k-mesh and from spin–orbit coupling. The potentials at the atoms of an r²SCAN superlattice line up the two layers, whose middles are held while the interfaces relax, and the barriers are the mean of its two interfaces'."}, "check_against_measurements": {"summary": "The barrier for holes was compared with five measured junctions (Schafranek et al., 2011; Treske et al., 2015; Baniecki et al., 2017; Kim et al., 2019; Hoffmann et al., 2026), which are too few for a verdict. Two of the five are photoemission values that their authors think 0.3 and 0.4 eV too small, and two more junctions were left out since laboratories disagree. Its mean error was 0.58 eV in a value, more than the measured values' mean size of 0.34 eV, and 0.43 eV in a change between two junctions, which beats predicting no change (0.73 eV) only through one of the five. Two barriers calculated as 1.1 eV were measured as 0.16 and 0.30 eV, and one calculated as −0.54 eV as 0.15 eV. HSE06, which hadn't been chosen beforehand, did better on the same five, with 0.37 eV in a value and 0.16 eV in a change. The barrier for electrons did worse than predicting no change, with a mean error of 1.2 eV on six junctions, whose values were derived from valence offsets and gaps, or from tunnelling fits that their authors call underestimates (Kim et al., 2017 and 2019; Cho et al., 2021). Alloys and the gaps are unchecked.", "properties": {"barrier for holes": {"bar": "missed, with too few cases, an error in a change of 0.43 eV, against a bar of 0.35 and 0.73 for predicting no change, and an error in a value of 0.58 eV, against a bar of 0.17", "least_change_taken_as_resolved": "0.75 eV"}}, "failed": {"barrier for electrons": "an error in a change of 0.83 eV, against a bar of 0.13 and 0.27 for predicting no change"}}, "warnings": "An alloy is one small ordered cell, the interfaces are undoped, and the atoms don't vibrate. Whether a layer could be grown, or would relax its strain, separate or take another structure, is untested. Each bulk layer keeps a centre of inversion, so a ferroelectric is calculated unpolarised. The superlattice's free planes can polarise. In five junctions with a titanate, barring their moves in the plane changed the r²SCAN line-up by up to 0.05 eV. Relaxed in the DFT code's r²SCAN, eleven alloys' lattice constants lay from 0.1% below to 0.8% above the interpolated ones, so an alloy's strains can be out by that much. Two B cations in equal amounts are in rock-salt order, whose gap may be far from a random alloy's. The layers share an AO plane at one interface and a BO₂ plane at the other, and the barriers are the mean of the two. Those planes leave no charge even where the cations' valences differ, so any electron gas is left out.", "definitions": "The barrier for electrons is the second layer's conduction edge less the first's, and that for holes is the first's valence edge less the second's. Of the four methods, the last is the result, and the only one that the check against measurements speaks of. The substrate only sets the lattice in the plane. Strain is positive under tension, against a lattice that in an alloy is interpolated linearly between calculated ones.", "barriers_from_the_first_layer_into_the_second_eV": {"r²SCAN": {"electrons": 2.291, "holes": -1.307}, "HSE06": {"electrons": 2.474, "holes": -1.641}, "dielectric-dependent hybrid": {"electrons": 2.335, "holes": -1.876}, "that hybrid with spin–orbit coupling": {"electrons": 1.736, "holes": -1.871}}, "calculated_alignment": "staggered (type II)", "layers": [{"material": "Ba₀.₅Ca₀.₅SnO₃", "is_an_ordered_model_of_an_alloy": true, "strains_along_the_cell_vectors_in_the_plane_percent": [-2.03, -2.03], "principal_strains_in_the_plane_percent": [-2.03, -2.03], "strain_along_the_growth_percent": 2.72, "mean_bonds_A": {"Sn–O": 2.055}, "mean_B_O_B_angles_degrees": {"in the plane": 156.0, "across the plane": 159.6}, "electronic_permittivity_r2scan": 4.1, "share_of_exact_exchange": 0.244, "orbitals_of_the_edges_r2scan": {"valence": {"O 2p": 0.979, "Ba 5p": 0.017}, "conduction": {"O 2s": 0.243, "O 2p": 0.19, "Sn 5s": 0.469, "Ba 5s": 0.006, "Ba 6s": 0.05, "Ca 4s": 0.04}}, "gap_eV": {"r²SCAN": 2.74, "HSE06": 3.663, "dielectric-dependent hybrid": 4.33, "that hybrid with spin–orbit coupling": 4.33}, "structure_before_relaxing_A": {"symbols": ["O", "O", "O", "O", "O", "O", "O", "O", "O", "O", "O", "O", "Sn", "Sn", "Sn", "Sn", "Ba", "Ca", "Ba", "Ca"], "cell": [[5.601, 0.0, 0.0], [0.0, 5.601, 0.0], [0.0, 0.0, 8.186067]], "positions": [[1.260225, 1.540275, -0.204628], [4.060725, 1.260225, 0.204628], [1.540275, 4.340775, -0.204628], [4.340775, 4.060725, 0.204628], [0.280083, 0.0, 2.046517], [2.520417, 2.8005, 2.046517], [1.260225, 1.540275, 4.297661], [4.060725, 1.260225, 3.888406], [1.540275, 4.340775, 4.297661], [4.340775, 4.060725, 3.888406], [-0.280083, 0.0, 6.13955], [3.080583, 2.8005, 6.13955], [0.0, 0.0, 0.0], [2.8005, 2.8005, 0.0], [0.0, 0.0, 4.093034], [2.8005, 2.8005, 4.093034], [2.8005, 0.0, 2.046517], [0.0, 2.8005, 2.046517], [2.8005, 0.0, 6.13955], [0.0, 2.8005, 6.13955]]}, "structure_after_relaxing_A": {"symbols": ["O", "O", "O", "O", "O", "O", "O", "O", "O", "O", "O", "O", "Sn", "Sn", "Sn", "Sn", "Ba", "Ca", "Ba", "Ca"], "cell": [[5.601, 0.0, 0.0], [0.0, 5.601, 0.0], [0.0, 0.0, 8.305907]], "positions": [[1.121483, 1.679022, 7.940894], [3.982983, 1.182477, 0.000537], [1.618017, 4.418523, 8.30537], [4.479517, 3.921978, 0.365012], [0.149543, 0.342393, 2.076477], [2.457585, 2.651576, 2.076477], [1.121483, 1.679022, 4.517966], [3.982983, 1.182477, 4.152417], [1.618017, 4.418523, 4.15349], [4.479517, 3.921978, 3.787941], [5.451457, -0.342393, 6.22943], [3.143415, 2.949424, 6.22943], [0.0, -0.0, -0.0], [2.8005, 2.8005, -0.0], [0.0, -0.0, 4.152953], [2.8005, 2.8005, 4.152953], [2.870554, -0.070284, 2.076477], [0.08113, 2.718953, 2.076477], [2.730446, 0.070284, 6.22943], [-0.08113, 2.882047, 6.22943]]}}, {"material": "Y₀.₅Bi₀.₅ScO₃", "is_an_ordered_model_of_an_alloy": true, "strains_along_the_cell_vectors_in_the_plane_percent": [-0.62, -0.62], "principal_strains_in_the_plane_percent": [-0.62, -0.62], "strain_along_the_growth_percent": 0.51, "mean_bonds_A": {"Sc–O": 2.104}, "mean_B_O_B_angles_degrees": {"in the plane": 142.2, "across the plane": 140.6}, "electronic_permittivity_r2scan": 5.16, "share_of_exact_exchange": 0.194, "orbitals_of_the_edges_r2scan": {"valence": {"O 2p": 0.818, "Bi 6s": 0.175}, "conduction": {"O 2s": 0.055, "O 2p": 0.094, "Sc 4s": 0.006, "Sc 3d": 0.367, "Y 4d": 0.117, "Bi 6p": 0.357}}, "gap_eV": {"r²SCAN": 3.724, "HSE06": 4.496, "dielectric-dependent hybrid": 4.789, "that hybrid with spin–orbit coupling": 4.195}, "structure_before_relaxing_A": {"symbols": ["O", "O", "O", "O", "O", "O", "O", "O", "O", "O", "O", "O", "Sc", "Sc", "Sc", "Sc", "Y", "Bi", "Y", "Bi"], "cell": [[5.601, 0.0, 0.0], [0.0, 5.601, 0.0], [0.0, 0.0, 7.999845]], "positions": [[1.260225, 1.540275, -0.200009], [4.060725, 1.260225, 0.200009], [1.540275, 4.340775, -0.200009], [4.340775, 4.060725, 0.200009], [0.280032, 0.0, 1.999961], [2.520468, 2.8005, 1.999961], [1.260225, 1.540275, 4.199931], [4.060725, 1.260225, 3.799914], [1.540275, 4.340775, 4.199931], [4.340775, 4.060725, 3.799914], [-0.280032, 0.0, 5.999884], [3.080532, 2.8005, 5.999884], [0.0, 0.0, 0.0], [2.8005, 2.8005, 0.0], [0.0, 0.0, 3.999922], [2.8005, 2.8005, 3.999922], [2.8005, 0.0, 1.999961], [0.0, 2.8005, 1.999961], [2.8005, 0.0, 5.999884], [0.0, 2.8005, 5.999884]]}, "structure_after_relaxing_A": {"symbols": ["O", "O", "O", "O", "O", "O", "O", "O", "O", "O", "O", "O", "Sc", "Sc", "Sc", "Sc", "Y", "Bi", "Y", "Bi"], "cell": [[5.601, 0.0, 0.0], [0.0, 5.601, 0.0], [0.0, 0.0, 8.011017]], "positions": [[1.1188, 1.68083, 7.477021], [3.84156, 1.056641, 0.478899], [1.75944, 4.544359, 7.532118], [4.4822, 3.92017, 0.533997], [0.704159, 0.167975, 2.002754], [2.155954, 3.096628, 2.002754], [1.1188, 1.68083, 4.539505], [3.84156, 1.056641, 3.52661], [1.75944, 4.544359, 4.484408], [4.4822, 3.92017, 3.471512], [4.896841, -0.167975, 6.008263], [3.445046, 2.504372, 6.008263], [-0.0, 0.0, -0.0], [2.8005, 2.8005, -0.0], [-0.0, 0.0, 4.005509], [2.8005, 2.8005, 4.005509], [2.873288, -0.289535, 2.002754], [-0.081561, 2.578424, 2.002754], [2.727712, 0.289535, 6.008263], [0.081561, 3.022576, 6.008263]]}}], "superlattice": {"thicknesses_A": {"Ba₀.₅Ca₀.₅SnO₃": 22.8, "Y₀.₅Bi₀.₅ScO₃": 26.0}, "atoms_held": [1, 3, 6, 8, 11, 14, 17, 20, 23, 26, 29, 31, 34, 36, 39, 42, 45, 48, 51, 53, 56, 59, 63, 66, 70, 73, 76, 79, 82, 85, 89, 92, 95, 98, 102, 105, 108, 111, 115, 118], "structure_before_relaxing_A": {"symbols": ["O", "O", "O", "O", "O", "O", "O", "O", "O", "O", "O", "O", "O", "O", "O", "O", "O", "O", "O", "O", "O", "O", "O", "O", "O", "O", "O", "O", "O", "O", "O", "O", "O", "Sn", "Sn", "Sn", "Sn", "Sn", "Sn", "Sn", "Sn", "Sn", "Sn", "Sn", "Ba", "Ba", "Ba", "Ca", "Ca", "Ca", "Ba", "Ba", "Ca", "Ca", "Ca", "O", "O", "O", "O", "O", "O", "O", "O", "O", "O", "O", "O", "O", "O", "O", "O", "O", "O", "O", "O", "O", "O", "O", "O", "O", "O", "O", "O", "O", "O", "O", "O", "O", "O", "O", "O", "O", "O", "O", "Sc", "Sc", "Sc", "Sc", "Sc", "Sc", "Sc", "Sc", "Sc", "Sc", "Sc", "Sc", "Sc", "Y", "Y", "Y", "Bi", "Bi", "Bi", "Y", "Y", "Y", "Y", "Bi", "Bi", "Bi"], "cell": [[5.601, 0.0, 0.0], [0.0, 5.601, 0.0], [0.0, 0.0, 48.87705]], "positions": [[1.121483, 1.679022, 48.512037], [1.121483, 1.679022, 7.940894], [1.121483, 1.679022, 16.246801], [3.982983, 1.182477, 8.306444], [3.982983, 1.182477, 16.612351], [1.618017, 4.418523, 48.876513], [1.618017, 4.418523, 8.30537], [1.618017, 4.418523, 16.611277], [4.479517, 3.921978, 8.670919], [4.479517, 3.921978, 16.976826], [0.149543, 0.342393, 2.076477], [0.149543, 0.342393, 10.382384], [0.149543, 0.342393, 18.688291], [2.457585, 2.651576, 2.076477], [2.457585, 2.651576, 10.382384], [2.457585, 2.651576, 18.688291], [1.121483, 1.679022, 4.517966], [1.121483, 1.679022, 12.823873], [1.121483, 1.679022, 21.12978], [3.982983, 1.182477, 4.152417], [3.982983, 1.182477, 12.458324], [3.982983, 1.182477, 20.764231], [1.618017, 4.418523, 4.15349], [1.618017, 4.418523, 12.459397], [1.618017, 4.418523, 20.765304], [4.479517, 3.921978, 3.787941], [4.479517, 3.921978, 12.093848], [4.479517, 3.921978, 20.399755], [5.451457, 5.258607, 6.22943], [5.451457, 5.258607, 14.535337], [3.143415, 2.949424, 6.22943], [3.143415, 2.949424, 14.535337], [3.143415, 2.949424, 22.841244], [-0.0, 0.0, 0.0], [-0.0, 0.0, 8.305907], [-0.0, 0.0, 16.611814], [2.8005, 2.8005, 8.305907], [2.8005, 2.8005, 16.611814], [-0.0, 0.0, 4.152953], [-0.0, 0.0, 12.45886], [-0.0, 0.0, 20.764767], [2.8005, 2.8005, 4.152953], [2.8005, 2.8005, 12.45886], [2.8005, 2.8005, 20.764767], [2.870554, 5.530716, 2.076477], [2.870554, 5.530716, 10.382384], [2.870554, 5.530716, 18.688291], [0.08113, 2.718953, 2.076477], [0.08113, 2.718953, 10.382384], [0.08113, 2.718953, 18.688291], [2.730446, 0.070284, 6.22943], [2.730446, 0.070284, 14.535337], [5.51987, 2.882047, 6.22943], [5.51987, 2.882047, 14.535337], [5.51987, 2.882047, 22.841244], [1.1188, 1.68083, 24.310002], [1.1188, 1.68083, 32.321019], [1.1188, 1.68083, 40.332036], [3.84156, 1.056641, 25.322897], [3.84156, 1.056641, 33.333914], [3.84156, 1.056641, 41.344931], [3.84156, 1.056641, 0.478899], [1.75944, 4.544359, 24.365099], [1.75944, 4.544359, 32.376116], [1.75944, 4.544359, 40.387133], [4.4822, 3.92017, 25.377995], [4.4822, 3.92017, 33.389012], [4.4822, 3.92017, 41.400029], [4.4822, 3.92017, 0.533997], [0.704159, 0.167975, 26.846752], [0.704159, 0.167975, 34.857769], [0.704159, 0.167975, 42.868786], [2.155954, 3.096628, 26.846752], [2.155954, 3.096628, 34.857769], [2.155954, 3.096628, 42.868786], [1.1188, 1.68083, 29.383503], [1.1188, 1.68083, 37.39452], [1.1188, 1.68083, 45.405537], [3.84156, 1.056641, 28.370608], [3.84156, 1.056641, 36.381625], [3.84156, 1.056641, 44.392642], [1.75944, 4.544359, 29.328406], [1.75944, 4.544359, 37.339423], [1.75944, 4.544359, 45.35044], [4.4822, 3.92017, 28.31551], [4.4822, 3.92017, 36.326527], [4.4822, 3.92017, 44.337544], [4.896841, 5.433025, 22.841244], [4.896841, 5.433025, 30.852261], [4.896841, 5.433025, 38.863278], [4.896841, 5.433025, 46.874295], [3.445046, 2.504372, 30.852261], [3.445046, 2.504372, 38.863278], [3.445046, 2.504372, 46.874295], [0.0, 0.0, 24.843998], [0.0, 0.0, 32.855015], [0.0, 0.0, 40.866032], [2.8005, 2.8005, 24.843998], [2.8005, 2.8005, 32.855015], [2.8005, 2.8005, 40.866032], [2.8005, 2.8005, -0.0], [0.0, 0.0, 28.849507], [0.0, 0.0, 36.860524], [0.0, 0.0, 44.871541], [2.8005, 2.8005, 28.849507], [2.8005, 2.8005, 36.860524], [2.8005, 2.8005, 44.871541], [2.873288, 5.311465, 26.846752], [2.873288, 5.311465, 34.857769], [2.873288, 5.311465, 42.868786], [5.519439, 2.578424, 26.846752], [5.519439, 2.578424, 34.857769], [5.519439, 2.578424, 42.868786], [2.727712, 0.289535, 22.841244], [2.727712, 0.289535, 30.852261], [2.727712, 0.289535, 38.863278], [2.727712, 0.289535, 46.874295], [0.081561, 3.022576, 30.852261], [0.081561, 3.022576, 38.863278], [0.081561, 3.022576, 46.874295]]}, "structure_after_relaxing_A": {"symbols": ["O", "O", "O", "O", "O", "O", "O", "O", "O", "O", "O", "O", "O", "O", "O", "O", "O", "O", "O", "O", "O", "O", "O", "O", "O", "O", "O", "O", "O", "O", "O", "O", "O", "Sn", "Sn", "Sn", "Sn", "Sn", "Sn", "Sn", "Sn", "Sn", "Sn", "Sn", "Ba", "Ba", "Ba", "Ca", "Ca", "Ca", "Ba", "Ba", "Ca", "Ca", "Ca", "O", "O", "O", "O", "O", "O", "O", "O", "O", "O", "O", "O", "O", "O", "O", "O", "O", "O", "O", "O", "O", "O", "O", "O", "O", "O", "O", "O", "O", "O", "O", "O", "O", "O", "O", "O", "O", "O", "O", "Sc", "Sc", "Sc", "Sc", "Sc", "Sc", "Sc", "Sc", "Sc", "Sc", "Sc", "Sc", "Sc", "Y", "Y", "Y", "Bi", "Bi", "Bi", "Y", "Y", "Y", "Y", "Bi", "Bi", "Bi"], "cell": [[5.601, 0.0, 0.0], [0.0, 5.601, 0.0], [0.0, 0.0, 48.87705]], "positions": [[1.192089, 1.571455, 48.403202], [1.121483, 1.679022, 7.940894], [1.099709, 1.669501, 16.272612], [3.982983, 1.182477, 8.306444], [3.976284, 1.180826, 16.709412], [1.722849, 4.496206, 48.436149], [1.618017, 4.418523, 8.30537], [1.603705, 4.402223, 16.564724], [4.479517, 3.921978, 8.670919], [4.457003, 3.909884, 16.954385], [0.205402, 0.290762, 2.077428], [0.149543, 0.342393, 10.382384], [0.206842, 0.270299, 18.713408], [2.398703, 2.706043, 2.09636], [2.457585, 2.651576, 10.382384], [2.379293, 2.720056, 18.736592], [1.085783, 1.673988, 4.529224], [1.121483, 1.679022, 12.823873], [1.229549, 1.576546, 21.251092], [3.971762, 1.181549, 4.066932], [3.982983, 1.182477, 12.458324], [3.920521, 1.068877, 20.669334], [1.58611, 4.404393, 4.220097], [1.618017, 4.418523, 12.459397], [1.73858, 4.467218, 21.214463], [4.448178, 3.925396, 3.832763], [4.479517, 3.921978, 12.093848], [4.596899, 3.831363, 20.306539], [5.42533, 5.274194, 6.241387], [5.451457, 5.258607, 14.535337], [3.14346, 2.923201, 6.227964], [3.143415, 2.949424, 14.535337], [3.392867, 2.603604, 22.782231], [-0.008786, -0.036428, -0.005028], [0.0, 0.0, 8.305907], [-0.010159, -0.025838, 16.626771], [2.8005, 2.8005, 8.305907], [2.777678, 2.791739, 16.627106], [-0.016875, -0.014161, 4.162006], [0.0, 0.0, 12.45886], [0.000299, -0.025939, 20.825123], [2.768417, 2.790868, 4.146771], [2.8005, 2.8005, 12.45886], [2.88023, 2.799495, 20.812532], [2.844185, 5.482108, 2.047048], [2.870554, 5.530716, 10.382384], [2.840732, 5.481196, 18.735996], [0.046134, 2.647616, 2.234956], [0.08113, 2.718953, 10.382384], [0.027613, 2.62786, 18.587556], [2.730884, 0.072482, 6.222352], [2.730446, 0.070284, 14.535337], [5.518742, 2.897616, 6.240702], [5.51987, 2.882047, 14.535337], [5.69951, 3.042146, 22.817025], [1.162158, 1.655874, 24.261659], [1.1188, 1.68083, 32.321019], [1.12796, 1.677988, 40.330797], [3.824383, 1.009916, 25.131011], [3.84156, 1.056641, 33.333914], [3.857185, 1.06457, 41.366827], [3.899937, 1.035731, 0.074087], [1.766685, 4.534406, 24.304785], [1.75944, 4.544359, 32.376116], [1.760523, 4.53957, 40.378662], [4.502286, 3.919656, 25.326], [4.4822, 3.92017, 33.389012], [4.488366, 3.924122, 41.40518], [4.661819, 3.794044, 0.428109], [0.726758, 0.145761, 26.809137], [0.704159, 0.167975, 34.857769], [0.725677, 0.161291, 42.864151], [2.167935, 3.110233, 26.806819], [2.155954, 3.096628, 34.857769], [2.159161, 3.098257, 42.864589], [1.142922, 1.668536, 29.371057], [1.1188, 1.68083, 37.39452], [1.144731, 1.660647, 45.4255], [3.853504, 1.058619, 28.298788], [3.84156, 1.056641, 36.381625], [3.8551, 1.039223, 44.449547], [1.750572, 4.522125, 29.333184], [1.75944, 4.544359, 37.339423], [1.794736, 4.555534, 45.335875], [4.500277, 3.920199, 28.269811], [4.4822, 3.92017, 36.326527], [4.497653, 3.918457, 44.326018], [4.994193, 5.309988, 22.770221], [4.897294, 5.429344, 30.832005], [4.896841, 5.433025, 38.863278], [4.97642, 5.354553, 46.864256], [3.451508, 2.50017, 30.834106], [3.445046, 2.504372, 38.863278], [3.415587, 2.576931, 46.849333], [0.07393, 0.015844, 24.802635], [0.0, 0.0, 32.855015], [0.010549, 6.3e-05, 40.863159], [2.777586, 2.812364, 24.779085], [2.8005, 2.8005, 32.855015], [2.804037, 2.802172, 40.865757], [2.892683, 2.794501, 0.043005], [0.013991, 0.007808, 28.813119], [0.0, 0.0, 36.860524], [0.054561, -0.017609, 44.844901], [2.817122, 2.798654, 28.821119], [2.8005, 2.8005, 36.860524], [2.794906, 2.808508, 44.867515], [2.913407, 5.316967, 26.759821], [2.873288, 5.311465, 34.857769], [2.900692, 5.31022, 42.891669], [5.544868, 2.62054, 26.780603], [5.519439, 2.578424, 34.857769], [5.522719, 2.581392, 42.86504], [2.793677, 0.337568, 22.900675], [2.724503, 0.285023, 30.841396], [2.727712, 0.289535, 38.863278], [2.770131, 0.32765, 46.853663], [0.098549, 3.026385, 30.827975], [0.081561, 3.022576, 38.863278], [0.059382, 2.979123, 46.94208]]}}, "run_times": ["r²SCAN relaxation of a strained layer in the DFT code, 4 runs (20 atoms): 39 to 51 s each on 16 vCPUs (AMD EPYC).", "r²SCAN bands and permittivity of a strained layer in the DFT code, 2 runs (20 atoms): 95 to 125 s each on 16 vCPUs (AMD EPYC, Intel Xeon).", "r²SCAN, HSE06, dielectric-dependent hybrid and spin–orbit levels of a strained layer in the DFT code, 2 runs (20 atoms): 231 to 391 s each on 16 vCPUs (AMD EPYC, Intel Xeon).", "r²SCAN relaxation of the superlattice (120 atoms): 280 s on 16 vCPUs (Intel Xeon)."]}